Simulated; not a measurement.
{"formula": "Sc2Ge3", "space_group": "Immm", "property": "surface energy and work function", "of": {"face": "(1 0 1)", "termination": "half a plane of Ge, with Sc at 0.78 Å beneath it as cut"}, "method": {"name": "r²SCAN on a slab", "program": "dft", "known_error": "In our r²SCAN tests, work functions were 0.2 eV too low on average and up to 0.7 (37 faces of 16 crystals), and five elements' mean surface energies within 21% of measurement; compounds' are untested."}, "notes": ["The surface stress is rough: in our test on one face of a metal, it went from 0.8 to 1.9 N/m with the mesh and the thickness.", "The cut leaves half of one plane on each side, and a face that ends in a whole plane can have very different values.", "The cut breaks 21.9 Sc–Ge (2.87 to 2.90 Å), 7.3 Ge–Ge (2.70 Å) and 3.6 Sc–Sc (3.55 Å) bonds per nm², for the two new faces together.", "The slab is bare and stoichiometric. A learned potential (PET-OMat) chose its cut and starting positions, from which r²SCAN relaxed it, with its middle held. A reconstruction may have been missed, and no other thickness was tried."], "caution": "Some of these results are doubtful; see the notes after them.", "values": {"surface_energy_J_per_m2": 1.03, "work_function_eV": 3.96, "tensile_surface_stress_averaged_over_directions_N_per_m": 1.3, "outer_atoms_move_out_from_slab_middle_A": {"Ge": -0.01}}, "structure": {"cell": {"a": 3.837, "b": 6.293, "c": 7.821}, "sites": [["Sc", "4i", 0, 0, 0.273], ["Ge", "2b", 0, 0.5, 0.5], ["Ge", "4g", 0, 0.3018, 0]], "relaxed_in": "r²SCAN", "starting_structure": "a calculated one from the Alexandria database", "slab": {"atoms": 50, "thickness_A": 17.2, "surface_cell": {"a": 5.37, "b": 10.4, "gamma": 101.1}}}, "ground_state": {"method": "r²SCAN", "program": "dft", "energy_above_hull_meV_per_atom": 54, "magnetic_order": "none"}, "notes_on_the_results": {"notes": ["Relaxed in a learned potential, the crystal itself gains a little by distorting, which may have lowered this surface energy by up to 0.07 J/m².", "Another cut of this face gives 1.05 J/m², as the mean of its two sides."]}, "run_times": {"this_property": ["The learned potential PET-OMat, first guess at the structure, which DFT may not use (5 atoms): 7 s on 4 vCPUs (Intel Xeon).", "The learned potential PET-OMat, screening and relaxations of candidate slabs, 3 runs (at most 112 atoms): from 59 s (1 face) to 3.9 min (12 faces) on 16 vCPUs (Intel Xeon), summing to 5.9 min.", "r²SCAN relaxation in a fixed cell (25 atoms, 50 k-points, cell with vacuum, 4 steps): 54 s on 4 vCPUs (Intel Xeon 6975P-C).", "r²SCAN relaxation in a fixed cell, 3 runs (cell with vacuum): from 56 s (25 atoms, 49 k-points, 4 steps) to 2.8 min (50 atoms, 28 k-points, 6 steps) on 16 vCPUs, summing to 4.8 min.", "r²SCAN single point, 3 runs: from 52 s (5 atoms, 2,299 k-points) to 81 s (25 atoms, 105 k-points, cell with vacuum) on 4 vCPUs (Intel Xeon), summing to 3.2 min.", "r²SCAN single point, 5 runs: from 39 s (10 atoms, 1,254 k-points) to 2.4 min (50 atoms, 66 k-points, cell with vacuum) on 16 vCPUs (Intel Xeon), summing to 6.7 min.", "Together these used 4.9 vCPU-hours.", "These runs were for 4 cuts of its faces together."]}}